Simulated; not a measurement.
{"formula": "K3HTe", "space_group": "Pm-3m", "property": "refractive index and optical absorption", "method": {"name": "r²SCAN+rVV10 by independent particles, moved to HSE06's gap, without excitons, local fields, phonons or spin–orbit coupling", "program": "dft", "known_error": "In our tests on 54 crystals with direct gaps over 1.2 eV, it missed the refractive index measured below the gap by 3% on average, while Abbe numbers were about a quarter too high, and absorption near the edge was often only half the measured."}, "notes": ["The onsets share the error of HSE06's gap. In our tests on 150 semiconductors to which it gave 1 to 4 eV, HSE06 missed the measured gap by 0.3 eV on average, and was up to about 1 eV too narrow in ionic ones.", "The remaining notes are on the crystal's structure and ground state.", "The gap in r²SCAN+rVV10 is typically 20 to 30% too narrow, by our tests.", "With spin–orbit coupling a gap in r²SCAN+rVV10 is usually too narrow, so it needn't be nearer the real one than the gap without."], "caution": "Some of these results are doubtful; see the notes after them.", "structure": {"cell": {"a": 5.291}, "sites": [["K", "3c", 0, 0.5, 0.5], ["H", "1b", 0.5, 0.5, 0.5], ["Te", "1a", 0, 0, 0]], "relaxed_in": "r²SCAN+rVV10", "starting_structure": "a calculated one from the Alexandria database"}, "values": {"refractive_index_at_long_wavelengths": 1.93, "electronic_permittivity": 3.74, "refractive_index_at_589_nm": 2.03, "abbe_number": 13, "onset_of_direct_absorption_at_1_per_μm_eV": 4.11, "onset_above_band_gap_eV": 0.21, "onset_of_direct_absorption_at_10_per_μm_eV": 4.19, "direct_absorption_at_589_nm_per_μm": 0, "efficiency_of_an_ideal_solar_cell_0.5_μm_thick_by_direct_absorption_percent": 0.0}, "ground_state": {"method": "r²SCAN+rVV10", "program": "dft", "energy_above_hull_meV_per_atom": 0, "magnetic_order": "none"}, "notes_on_the_results": {"notes": ["Every transition is moved up by 0.30 eV, which makes the least direct gap 4.11 eV, as in HSE06. The band gap in HSE06 is 3.90 eV, and without phonons nothing is absorbed between the two.", "The transition across r²SCAN+rVV10's least direct gap, at Γ, is allowed: its Kane energy 2|p|²/m is 5.19 eV, as a mean over polarisations. Several states lie at each end, and the Kane energy is summed over those at one end.", "Up to 11 eV, the mean ε₂, smoothed by 0.1 eV, has peaks of 8.2 at 5.1 eV, 6.2 at 6.2 eV and 2.0 at 9.0 eV.", "Spin–orbit coupling, which is left out, narrows the least direct gap by 0.24 eV, and may move the onsets by as much."]}, "run_times": {"this_property": ["HSE06 single point (5 atoms, 32 k-points): 9 s on 16 vCPUs (AMD EPYC).", "r²SCAN+rVV10 single point with independent-particle optics (5 atoms, 108 k-points, 49 bands, k·p interpolation between the k-points): 8 s on 4 vCPUs (AMD EPYC).", "r²SCAN+rVV10 single point with independent-particle optics (5 atoms, 108 k-points, 1 k-point for the optics, 14 empty bands): 4 s on 4 vCPUs (AMD EPYC).", "Together these used 3.2 vCPU-minutes."]}}